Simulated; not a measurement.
{"formula": "CuBr", "space_group": "F-43m", "property": "relaxed structure and ground state", "method": {"name": "r²SCAN-L", "program": "VASP 6.6.1", "in_general": "The crystal is relaxed with density functional theory in VASP, a plane-wave PAW code, using r²SCAN-L, a meta-GGA functional that takes the density's Laplacian in place of the orbitals' kinetic energy, with spin. DFT starts from a learned potential's guess (PET-MAD or PET-OMat) where that lies near the starting structure, and from the starting structure too where the guess goes far. A few collinear magnetic orders are tried wherever a moment survives, and the relaxation keeps the starting symmetry unless such an order lowers it. All this is at 0 K, for perfectly ordered crystals, without zero-point energy, spin–orbit coupling, a Hubbard U or long-range dispersion forces. VASP gives the energies, forces and stresses, and our own optimiser moves the atoms and the cell, with the stress corrected for the finite cutoff. With moments it converges badly in VASP at these settings. In our tests on 16 small magnets a tenth of its runs failed, and only four crystals had a result after four or more hours on 16 CPUs. Four elements that it doesn't take here converged in it to energies that seem too low by over 0.1 eV per atom, and a compound could do the same.", "caveats": ["In our tests this functional took one or more elements, which it isn't run on, to energies that seem too low by over 0.1 eV per atom. A compound could do the same."]}, "structure": {"cell": {"a": 5.674}, "sites": [["Cu", "4a", 0, 0, 0], ["Br", "4c", 0.25, 0.25, 0.25]], "relaxed_in": "r²SCAN-L", "starting_structure": "a measured one from the Crystallography Open Database", "before_relaxation": {"space_group": "F-43m", "cell": {"a": 5.695}, "sites": [["Cu", "4a", 0, 0, 0], ["Br", "4c", 0.25, 0.25, 0.25]]}}, "values": {"volume_Å3_per_atom": 22.84, "density_g_per_cm3": 5.22, "formation_energy_eV_per_atom": -0.284, "band_gap_eV": 0.65, "least_direct_gap_eV": 0.65, "magnetic_order": "none"}, "measured": ["Measured at an unlisted temperature: a = 5.695 Å (Hull and Keen, Physical Review B, 1994; COD 9013929). The relaxed volume is 1.1% smaller."], "notes_on_the_results": {"notes": ["Relaxed CuBr: space group F-43m, 2 atoms in the primitive cell, 22.84 Å³ per atom, 5.22 g/cm³", "Neighbours: Cu has 4 Br at 2.46 Å [CuBr₄ tetrahedron]. Br has 4 Cu at 2.46 Å.", "Formation energy: −0.284 eV per atom, from fcc Cu (space group Fm-3m) and solid Br₂ (space group Cmce).", "Magnetism: no moments. No lower state came from starting with parallel or opposed spins.", "Band gap (r²SCAN-L): 0.65 eV, direct, at Γ."]}, "run_times": {"this_calculation": ["VASP, r²SCAN-L single point, 5 runs: from 22 s (2 atoms, 6×6×6 k-mesh, light settings) to 52 s (4 atoms, 108 k-points, spin-polarised, light settings) on 4 vCPUs (AMD EPYC), summing to 3.2 min.", "The learned potential PET-OMat, finite-difference Hessian to precondition DFT's relaxation (2 atoms): 9 s on 4 vCPUs (AMD EPYC).", "VASP, r²SCAN-L relaxation (2 atoms, 6×6×6 k-mesh, 3 steps): 57 s on 4 vCPUs (Intel Xeon).", "VASP, r²SCAN-L single point with band energies (2 atoms, 432 k-points, bands at 98 k-points): 77 s on 4 vCPUs (AMD EPYC).", "Together these used 23 vCPU-minutes."]}}